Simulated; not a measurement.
{"formula": "NbRuRhGa", "space_group": "I-4m2", "property": "Mössbauer parameters", "of": {"nucleus": "99Ru"}, "method": {"name": "r²SCAN", "program": "dft", "known_error": "In our tests its isomer shifts missed 11 measured ones by 0.06 mm/s on average, of a range of 1.9."}, "notes": ["The parameters are for atoms at rest. Velocities are for the γ ray of 89.4 keV. The coupling is eQVzz, for the excited level's tabulated quadrupole moment Q of +231 mb (Stone, IAEA, INDC(NDS)-0833, 2021).", "The isomer shift is against Ru metal, from the density at the nucleus by a straight line that is fitted to the measured shifts of 11 sites. Four of those are complex ions, which we calculated in salts of our own choice. We haven't compared this nucleus's calculated couplings with measured ones."], "structure": {"cell": {"a": 4.145, "c": 6.853}, "sites": [["Nb", "2a", 0, 0, 0], ["Ru", "2c", 0, 0.5, 0.25], ["Rh", "2d", 0, 0.5, 0.75], ["Ga", "2b", 0, 0, 0.5]], "relaxed_in": "r²SCAN", "starting_structure": "a calculated one from the Alexandria database"}, "values": {"sites": {"Ru": {"isomer_shift_mm_per_s": -0.31, "quadrupole_coupling_mm_per_s": 0.21, "Vzz_1e21_V_per_m2": 2.7, "asymmetry": 0, "Vzz_axis": "along c"}}}, "ground_state": {"method": "r²SCAN", "program": "dft", "energy_above_hull_meV_per_atom": 55, "magnetic_order": "none"}, "notes_on_the_results": {"notes": ["By Löwdin's projections, Ru's d orbitals hold 7.42 electrons, and dxy + dx²−y² − (dxz + dyz)/2 − dz² is −0.07, with z along the axis of Vzz. These counts move charge from anions to cations, so they compare only between sites with like neighbours, and to about 0.03 electron. A positive imbalance makes Vzz more positive, but uneven p orbitals, which aren't counted, often outweigh it."]}, "run_times": {"this_property": ["r²SCAN single point with electric field gradients (4 atoms, 18,000 k-points): 28 s on 16 vCPUs (AMD EPYC).", "r²SCAN single point with electric field gradients (4 atoms, 6,400 k-points): 40 s on 4 vCPUs (AMD EPYC).", "r²SCAN single point (4 atoms, 3,888 k-points): 36 s on 4 vCPUs (AMD EPYC).", "Together these used 13 vCPU-minutes."]}}